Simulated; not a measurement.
{"formula": "ZnCo2S4", "space_group": "Fd-3m", "property": "effective masses", "method": {"name": "r²SCAN without spin–orbit coupling or phonons, as the bare bands' conductivity masses, averaged over each edge's carriers at 300 K", "program": "The DFT code and BoltzTraP2 26.3.1"}, "notes": ["The distance to the next band is the least at one k-point, among the states within 0.1 eV of the edge.", "Coordinates of k are in the reciprocal axes of the conventional cell."], "caution": "Some of these results are doubtful; see the notes after them.", "structure": {"origin_choice": 2, "cell": {"a": 9.582}, "sites": [["Zn", "8a", 0.125, 0.125, 0.125], ["Co", "16d", 0.5, 0.5, 0.5], ["S", "32e", 0.2647, 0.2647, 0.2647]], "relaxed_in": "r²SCAN", "starting_structure": "a calculated one from the Materials Project"}, "values": {"electron_mass_mₑ": 0.77, "electron_density_of_states_mass_mₑ": 3.5, "effective_density_of_conduction_states_at_300_K_per_cm3": 1.7e+20, "conduction_bottom_at": "near k = (1, 0.11, 0.1)", "distance_to_the_next_conduction_band_eV": 0.0, "hole_mass_mₑ": 3.3, "hole_density_of_states_mass_mₑ": 15, "effective_density_of_valence_states_at_300_K_per_cm3": 1.5e+21, "valence_top_at": "near k = (0.33, 0.33, 0)", "distance_to_the_next_valence_band_eV": 0.0}, "ground_state": {"method": "r²SCAN", "program": "dft", "energy_above_hull_meV_per_atom": 5, "magnetic_order": "none"}, "notes_on_the_results": {"notes": ["HSE06 puts the valence top at Γ, so the holes' masses may differ from these.", "The gap of these bands, 0.99 eV, is well under HSE06's with spin–orbit coupling, 1.70, but HSE06 can overstate the gaps of such compounds, so either may be the nearer.", "The remaining notes are on the crystal's structure and ground state.", "At its size, the gap in r²SCAN is typically 20 to 40% too narrow, by our tests, and can be under half the real one."], "on_the_method": {"known_error": "We have no test on bands as narrow as its holes', whose masses depend strongly on the functional, and whose real carriers often hop as small polarons."}}, "run_times": {"this_property": ["r²SCAN single point with band energies, 2 runs (14 atoms, 4×4×4 k-mesh): 8 s (bands at 16 k-points) and 9 s (bands at 2 k-points) on 4 vCPUs (AMD EPYC).", "r²SCAN single point with band energies, 5 runs (14 atoms, 4×4×4 k-mesh): from 8 s (bands at 108 k-points) to 15 s (bands at 320 k-points) on 16 vCPUs (AMD EPYC), summing to 62 s.", "BoltzTraP2, band interpolation and Boltzmann transport (14 atoms, 8 bands, 427 irreducible k-points): 12 s on 4 vCPUs (AMD EPYC).", "Together these used 18 vCPU-minutes."]}}